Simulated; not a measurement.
{"formula": "Ba2HfIrO6", "space_group": "R-3m", "property": "magnetocrystalline anisotropy and orbital moments", "method": {"name": "r²SCAN with spin–orbit coupling, by second variation with a local stand-in for r²SCAN's exchange–correlation kernel in the spins' response", "program": "dft", "known_error": "On 20 ferromagnetic metals in our tests, given their measured structures and orders, it had the measured easy direction for 15 and the anisotropy constant within a factor of two for 10, but another order can reverse its sign."}, "notes": ["These values belong to the calculated collinear order, which may well not be the real one, and another order would have others.", "The finest k-mesh has 1,568 points, with 161 empty bands and a smearing of 0.1 eV.", "An element's sites are numbered as they come in the structure.", "The remaining notes are on the crystal's structure and ground state.", "Without a U, r²SCAN can turn an insulating oxide or halide with moments into a metal.", "The magnetic orders were compared without spin–orbit coupling, which is strong on Ir, and can change which is lowest.", "r²SCAN can give a metal moments that are too large, or that the real one lacks, and can choose the wrong order."], "caution": "The crystal's structure or ground state is in some doubt; see the notes after the results.", "values": {"anisotropy_constant_MJ_per_m3": null}, "structure": {"cell": {"a": 5.873, "c": 29.062}, "sites": [["Ba", "6c", 0, 0, 0.1329], ["Ba", "6c", 0, 0, 0.2838], ["Hf", "6c", 0, 0, 0.407], ["Ir", "3a", 0, 0, 0], ["Ir", "3b", 0, 0, 0.5], ["O", "18h", 0.1564, 0.8436, 0.4569], ["O", "18h", 0.1625, 0.8375, 0.0388]], "relaxed_in": "r²SCAN", "starting_structure": "a calculated one from the Alexandria database"}, "ground_state": {"method": "r²SCAN", "program": "dft", "energy_above_hull_meV_per_atom": 69, "magnetic_order": "ferromagnetic"}, "notes_on_the_results": {"notes": ["None of the figures below is given as a value, since it is an oxide or a halide that comes out as a metal, which is often false and then spoils the anisotropy.", "Spin–orbit coupling is added to the collinear state by second variation. In r²SCAN the spin moments within atomic spheres are Ir1 0.47, Ir2 0.44, O1 0.06, O2 0.06 μB. The net spin moment gives μ₀M = 0.08 T.", "The easy axis comes out as c. Spins at right angles to it, along a, cost 30.67 meV per magnetic atom more, so K = 33.96 MJ/m³, to within about 2.98 from the k-points and their smearing.", "Orbital moments within atomic spheres, in second variation, with the spins along c and then along a, and positive where parallel to the atom's spin: Ir1 0.149 and 0.235; Ir2 0.458 and 0.074; O1 0.016 and 0.007; O2 0.011 and 0.011 μB.", "The remaining notes are on the crystal's structure and ground state.", "The Ir ions lie on a symmetry axis and, by a rough count from the net moment, may have their d level partly filled. Uniform strains that split it led to no clearly lower state, but no run started from a Jahn–Teller distortion that alternates from ion to ion. So r²SCAN could have missed a gap that needs such a distortion, or an order of the orbitals or charges.", "Spin–orbit coupling takes the ground state's density of states at the Fermi level from 0.34 to 0.26 per eV per atom."]}, "run_times": {"this_property": ["r²SCAN single point with force-theorem magnetic anisotropy, 2 runs (20 atoms, 196 k-points, spin-polarised): 62 s and 3.0 min (1,568-point k-mesh for the non-self-consistent bands) on 16 vCPUs (AMD EPYC).", "pymatgen, Ewald sums of magnetic dipoles: 1 s on 4 vCPUs (Intel Xeon).", "Together these used 64 vCPU-minutes."]}}